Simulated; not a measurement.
{"formula": "Cu2MgSnTe4", "space_group": "I-42m", "property": "point defect", "of": {"defect": "Ni on Sn's site"}, "method": {"name": "DD-RSH-CAM supercell at one k-point, with the atoms held where r²SCAN+rVV10 left them after a search in PBEsol, and corrected for its size", "program": "VASP 6.6.1, with our DFT code for the band gap and the permittivities, and pydefect 0.10.1 for the correction", "known_error": "Only four levels of V to Ni in semiconductors were checked, which were 0.5 eV from measured ones on average and up to 1.2."}, "notes": ["Those differ slightly, which adds to the error of any difference between the runs, and can by itself fail a check.", "Where Ni has a partly filled d or f shell, its levels are less sure, since its structures and spins come from semilocal functionals, and a hybrid too can misplace such a shell.", "Only the nearest neighbours are listed, so longer bonds may be left out.", "The remaining notes are on the crystal's structure and ground state.", "The ground state's two gaps alone don't show whether spin–orbit coupling has inverted the bands.", "r²SCAN+rVV10 puts Cu's and Ag's filled d levels too high, so such a compound's gap is typically 0.6 to 1.1 eV too narrow, and can close.", "With spin–orbit coupling a gap in r²SCAN+rVV10 is usually too narrow, unless the bands are inverted, so it needn't be nearer the real one than the gap without."], "caution": "Some of these results are doubtful; see the notes after them.", "values": {"host_band_gap_eV": 1.16, "stable_charges": null, "transition_levels": [{"charges": "+1/0", "above_valence_band_eV": null, "below_conduction_band_eV": null}, {"charges": "0/-1", "above_valence_band_eV": null, "below_conduction_band_eV": null}, {"charges": "-1/-2", "above_valence_band_eV": 0.54, "below_conduction_band_eV": 0.63}]}, "structure": {"cell": {"a": 6.197, "c": 12.299}, "sites": [["Cu", "4d", 0, 0.5, 0.25], ["Mg", "2a", 0, 0, 0], ["Sn", "2b", 0, 0, 0.5], ["Te", "8i", 0.2497, 0.2497, 0.1405]], "relaxed_in": "r²SCAN+rVV10", "starting_structure": "a calculated one from the Open Quantum Materials Database"}, "ground_state": {"method": "r²SCAN+rVV10", "program": "our DFT code", "energy_above_hull_meV_per_atom": 28, "magnetic_order": "none"}, "notes_on_the_results": {"notes": ["Charges from +2 to −4 were calculated, in a supercell of 48 atoms whose images lie 11.6 Å apart. There, at one mean-value k-point, away from Γ, VASP relaxed 34 defect structures with PBEsol, and then, with r²SCAN+rVV10, the best at each charge that the defect held. A relaxation stops, often at its first step in the second functional, once it is predicted to gain under 4 meV more in the first or 8 meV in the second, and that gain is counted. One that runs out of steps may have up to 50 meV left. The size correction (after Kumagai and Oba) uses a static permittivity of 11.1 to 12.1 by axis, from our DFT code's perturbation theory with r²SCAN. That functional gives this crystal a direct gap of only 0.41 eV, so the permittivity is a rough one, from a coarse k-mesh that avoids the points of high symmetry.", "VASP then ran DD-RSH-CAM on six of the defect's structures and on the perfect cell, with the atoms held. Those are the states that were stable in r²SCAN or might become so, with any other spin that lay lowest in PBEsol but that neither of the two could hold, and the hybrid hasn't tested any other charge. The valence-band top is the perfect cell's highest level, moved by r²SCAN's step from its k-point to the true top, and the gap of 1.2 eV is DD-RSH-CAM's by our DFT code. These values leave out spin–orbit coupling, which narrows the ground state's gap by 0.16 eV. DD-RSH-CAM's share of exact exchange falls from 100% at short range to 8% at long range, which is the inverse of the crystal's electronic permittivity, and is half way between at 0.4 Å. In our tests DD-RSH-CAM gives Cu₂O its measured gap, but makes those of CuCl, CuBr and CuI 0.5 to 0.8 eV too wide.", "As the Fermi level rises through the gap, the defect's charge seems to go from +1 to 0, then −1, then −2. (+1/0) isn't settled: at a charge of 0, a further hole may well be held like the one before it, but this method can't show by how much. The charge of +1 may not be stable at all, since the state at a charge of 0 may lie lower. (0/−1) isn't settled: at a charge of 0, a further hole may well be held like the one before it, but this method can't show by how much. (−1/−2) lies 0.54 eV above the valence-band top and 0.63 eV below the conduction-band bottom.", "Counting from the valence-band top, the study from r²SCAN+rVV10's energies, in HSE06's gap of 0.9 eV, has (0/−1) at 0.35 eV. That puts (0/−1) 0.58 eV below HSE06's conduction-band bottom.", "At a charge of −2, with two unpaired electrons and 95% of the atoms' spin on one Ni, it has 4 Te at 2.55 to 2.59 Å, where Sn had 4 Te at 2.79 Å. At a charge of −1, with three unpaired electrons and 65% of the atoms' spin on one Ni, it has 4 Te at 2.55 Å, where Sn had 4 Te at 2.79 Å. At a charge of +1, with one unpaired electron and 69% of the atoms' spin on one Ni, it has 4 Te at 2.52 Å, where Sn had 4 Te at 2.79 Å.", "In DD-RSH-CAM some of the charge is in a band at a charge of +2 and −4, so those are left out.", "At a charge of +1, DD-RSH-CAM leaves a force of 1.4 eV/Å, net of any in the perfect cell, on an atom, so that state might gain up to some tenths of an eV by relaxing. At a charge of +1 and −1 a carrier has a wide orbital, which in so small a cell gains up to 0.14 eV too much by exchange with itself, so it may be bound that much less.", "These further numbers aren't settled. By DD-RSH-CAM's own states, at +2, +1, 0, −1, −2 and −4, (0/−1) lies 1.58 eV inside the valence band, and (+1/−1) lies 0.04 eV above the valence-band top. The energy of so spread a hole depends on the cell. At its one k-point, the perfect crystal's highest filled level lies 0.12 eV below the valence-band top, and the hole gains up to 0.14 eV by exchange with itself."]}, "run_times": {"this_property": ["Our DFT code, r²SCAN DFPT permittivity and Born charges with their ground state (8 atoms, 144 k-points, 10×10×10 k-mesh for the density and further k-points of its own for the field's response): 90 s on 16 vCPUs (AMD EPYC).", "Our DFT code, RPA@r²SCAN dielectric matrix at one q-point with its ground state (8 atoms, 4 k-points, 985 empty bands, 150 eV screening cutoff): 16 s on 16 vCPUs (AMD EPYC).", "Our DFT code, DD-RSH-CAM single point (8 atoms, 75 k-points): 39 s on 16 vCPUs (AMD EPYC).", "Our DFT code, DD-RSH-CAM's screened stand-in single point with band energies (8 atoms, 75 k-points, bands at 2 k-points): 1.9 min on 16 vCPUs (AMD EPYC).", "Our DFT code, r²SCAN single point, 2 runs (8 atoms): 11 s (144 k-points) and 16 s (36 k-points) on 4 vCPUs (AMD EPYC).", "Our DFT code, r²SCAN single point with band energies, 3 runs (8 atoms): from 10 s (75 k-points, bands at 4 k-points) to 23 s (5×5×5 k-mesh, bands at 61 k-points) on 4 vCPUs (AMD EPYC), summing to 47 s.", "Our DFT code, HSE06 single point with band energies (8 atoms, 75 k-points, bands at 2 k-points): 76 s on 16 vCPUs (AMD EPYC).", "Our DFT code, HSE06 single point (8 atoms, 75 k-points): 31 s on 16 vCPUs (AMD EPYC).", "Our DFT code, r²SCAN DFPT permittivity and Born charges with their ground state (8 atoms, 32 k-points): 6.8 min on 4 vCPUs (AMD EPYC).", "Our DFT code, r²SCAN DFPT Γ-point phonons with their ground state (8 atoms, 32 k-points): 30 min on 4 vCPUs (AMD EPYC).", "pydefect, finite-size charge corrections, 45 runs: 2 to 4 s each on 4 vCPUs (AMD EPYC), summing to 1.9 min.", "Its runs, timed or not, include those on the perfect crystal, and the semilocal search for the defect's structures."]}}